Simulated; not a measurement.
{"formula": "VNi2Pt5", "space_group": "Pbam", "property": "electric field gradients and quadrupole couplings", "method": {"name": "r²SCAN", "program": "our DFT code", "known_error": "These runs use our DFT code's usual PAW data, as the ground state did."}, "notes": ["The gradients are for atoms at rest. Vzz is the tensor's principal value of largest size. A coupling is the size of eQVzz/h, for the isotope's tabulated quadrupole moment Q (Stone, IAEA, INDC(NDS)-0833, 2021). A site's number counts its element's sites in the structure's order.", "Spin–orbit coupling is left out, which can move the gradients at and beside Pt. In our tests it moved some heavy elements' by next to nothing, and Bi's in Bi₂Se₃ by over half.", "The gradients are those of the magnetic state, whose order, uneven filling of the orbitals or slight distortion can give a site a gradient or an asymmetry that the structure's symmetry forbids. Where it makes a site's atoms differ, the largest is given. An NQR line leaves out the hyperfine field of that order, which would split it.", "The remaining notes are on the crystal's structure and ground state.", "r²SCAN can give a metal moments that are too large, or that the real one lacks, and can choose the wrong order."], "caution": "Some of these results are doubtful; see the notes after them.", "values": {"sites": {"V": {"Vzz_1e21_V_per_m2": 1.94, "asymmetry": 0.24, "isotope": "51V", "quadrupole_coupling_size_MHz": 2.44, "highest_NQR_line_MHz": 0.52}, "Ni": {"Vzz_1e21_V_per_m2": -2.51, "asymmetry": 0.17, "isotope": "61Ni", "quadrupole_coupling_size_MHz": 9.82, "highest_NQR_line_MHz": 4.93}, "Pt1": {"Vzz_1e21_V_per_m2": 11.1, "asymmetry": 0.09, "Vzz_axis": "at 49° to its shortest bond (to Ni)"}, "Pt2": {"Vzz_1e21_V_per_m2": 6.36, "asymmetry": 0.72, "Vzz_axis": "at 17° to its shortest bond (to V)"}, "Pt3": {"Vzz_1e21_V_per_m2": 5.62, "asymmetry": 0.42, "Vzz_axis": "at 51° to its shortest bond (to Ni)"}}}, "structure": {"cell": {"a": 5.379, "b": 10.796, "c": 3.838}, "sites": [["V", "2a", 0, 0, 0], ["Ni", "4h", 0.2408, 0.3756, 0.5], ["Pt", "2c", 0, 0.5, 0], ["Pt", "4g", 0.0197, 0.7599, 0], ["Pt", "4h", 0.2363, 0.1169, 0.5]], "relaxed_in": "r²SCAN", "starting_structure": "a calculated one from the Alexandria database"}, "ground_state": {"method": "r²SCAN", "program": "our DFT code", "energy_above_hull_meV_per_atom": 41, "magnetic_order": "ferrimagnetic", "kind_of_order_is_decided_in_this_method": false}, "notes_on_the_results": {"notes": ["By Löwdin's projections in our DFT code, Pt1's d orbitals hold 8.97 electrons, and dxy + dx²−y² − (dxz + dyz)/2 − dz² is −0.02, with z along the axis of Vzz; Pt2's d orbitals hold 9.00 electrons, and dxy + dx²−y² − (dxz + dyz)/2 − dz² is +0.01, with z along the axis of Vzz; Pt3's d orbitals hold 8.96 electrons, and dxy + dx²−y² − (dxz + dyz)/2 − dz² is −0.06, with z along the axis of Vzz. These counts move charge from anions to cations, so they compare only between sites with like neighbours, and to about 0.03 electron. A positive imbalance makes Vzz more positive, but uneven p orbitals, which aren't counted, often outweigh it.", "The gradient at Pt1, Pt2 and Pt3 is what is left of large parts that cancel.", "The gradient at Ni is less sure than the known error says. In our repeats of gradients over 0.3 × 10²¹ V/m² that passed our other checks, our DFT code's and VASP's sizes differed by over a quarter at 17 of 48 sites of Ni, against 4% of the sites of most other elements.", "At V and Ni, a coarser mesh of k-points may change the gradient by up to a quarter, or by 0.04 × 10²¹ V/m² where it is small.", "We haven't compared a gradient at Pt1, Pt2 and Pt3 with measurement, so the known error doesn't cover it.", "The remaining notes are on the crystal's structure and ground state.", "The magnetic order is undecided, since the lowest states are too close to rank with confidence."]}, "run_times": {"this_property": ["Our DFT code, r²SCAN single point with electric field gradients (16 atoms, 840 k-points, spin-polarised): 2.6 min on 16 vCPUs (Intel Xeon).", "Our DFT code, r²SCAN single point with electric field gradients on a coarser k-mesh as a check (16 atoms, 420 k-points, spin-polarised): 2.1 min on 16 vCPUs (Intel Xeon).", "Our DFT code, r²SCAN single point (16 atoms, 420 k-points, spin-polarised): 1.8 min on 16 vCPUs (Intel Xeon).", "Together these used 1.8 vCPU-hours."]}}